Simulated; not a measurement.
{"material": "ZrRu₂ on 4H-SiC(000-1)", "family": "contacts to silicon carbide", "design": {"semiconductor": "4H-SiC", "face": "(000-1)", "contact": "ZrRu2"}, "name": "ZrRu₂ on 4H-SiC(000-1)", "semiconductor": "4H-SiC", "semiconductor_face": "(000-1)", "contact": "ZrRu2", "contact_structure": "relaxed from COD 1539261", "contact_space_group": "P6_3/mmc", "spin": "none, so any magnetic order is left out", "terminating_element": null, "segregated_element": null, "method": "Periodic cells of alternating semiconductor and contact, each with two interfaces and its own orientation of the contact, which takes the strain. The learned potential PET-MAD chose each cell's endings and arrangement. Our DFT code then relaxed all but the semiconductor's middle in r²SCAN (PAW, 480 eV). A barrier joins r²SCAN's Fermi level to the bulk's HSE06 band edges through the electrostatic potential in that middle, with spin–orbit coupling in the valence edge. It is the named face's, and the interface energy is the mean of that face's and the opposite one's. The interface energy is against the bulk semiconductor and the strained contact, whose strain energy is the learned potential's, at the chemical potentials given, which are in the middle of any range that is left free, and against the pure element for any added atoms. That with no reservoir has each cell at the potentials that favour it least, of those that the two crystals allow. A relaxation has settled once its forces are under 0.12 eV/Å and the next step promises under 0.03 eV, or once they are under 0.35 eV/Å and two steps have gained under 0.03 eV.", "check_against_measurements": {"summary": "This method failed its comparison with measurements on such contacts. Against 8 published barriers of cleanly laid or reacted contacts on bare 6H-SiC, it was 0.39 eV off (root mean square), and 0.18 eV too high on average. Seven more, on oxygen-covered 3C-SiC, were 0.71 eV too low. Over all 15, the difference between two contacts was 0.51 eV off, which is worse than the 0.41 eV of predicting none, and had the right sign in only 12 of 23 pairs that differ by 0.2 eV or more. Most compounds, and interface energies, are unchecked. The calculated gaps are 0.11 to 0.14 eV under the measured ones in Hara's thesis (Kyoto University). So these values are this method's, and aren't known to be a real contact's.", "properties": {}}, "notes": ["with one cell, the barrier is that of the arrangement found, and another search could give a different one", "on this polar face the barrier is rough, as the potential's slope in the semiconductor's middle is followed in a straight line to the face", "every interface is clean and at 0 K; the search lets the outer 3 to 4 Å of each crystal mix, which for a reactive metal can take up most or all of the contact, as that may be only 11 Å thick", "the search is short and can miss the lowest arrangement, and the barriers have no image lowering or band bending", "the k-mesh is shifted to leave out the zone's centre, so states at a band's very edge aren't sampled; a negative barrier means that the Fermi level lies in the band, and its size is rough", "VASP supplied the band edges' small steps from the k-mesh to the true extrema, and the spin–orbit shift", "the search could add or remove outer atoms, so the element that meets the contact needn't be the one that usually ends this face"], "electron_barrier_eV": 1.49, "hole_barrier_eV": 1.64, "hse06_band_gap_eV": 3.14, "interface_energy_J_per_m2": 0.88, "interface_energy_with_no_reservoir_J_per_m2": 1.22, "values_are": "means over the cells", "cells_without_a_result": 0, "barrier_standard_error_eV": 0.27, "barrier_standard_error_is": "from the 0.27 eV by which such a contact's cells usually scatter", "chemical_potentials_against_the_elements_eV": {"Si": -0.36, "C": -0.36, "Zr": -0.61, "Ru": -0.3}, "cells": [{"contact_face": "(0001)", "contact_strains_percent": [3.6, 3.6], "area_angstrom2": 24.6, "formula": "C24Ru20Si27Zr10", "electron_barrier_eV": 1.49, "hole_barrier_eV": 1.64, "interface_energy_J_per_m2": 0.88, "rough_electron_barrier_at_the_opposite_face_eV": 1.26, "k_mesh": [6, 6, 1], "largest_force_eV_per_angstrom": 0.152, "relaxation_settled": true, "thickest_mixed_layer_angstrom": 0.0, "contact_atoms": 30, "contact_atoms_over_3.6_angstrom_from_the_semiconductors": 23, "structure_from_the_learned_potential": {"lattice_angstrom": [[4.614, 2.664, 0.0], [-4.614, 2.664, 0.0], [-1.545, 0.894, 42.297]], "species": ["Ru", "Ru", "Ru", "Zr", "Zr", "Ru", "Si", "Si", "Si", "C", "C", "C", "Si", "Si", "Si", "C", "C", "C", "Si", "Si", "Si", "C", "C", "C", "Si", "Si", "Si", "C", "C", "C", "Si", "Si", "Si", "C", "C", "C", "Si", "Si", "Si", "C", "C", "C", "Si", "Si", "Si", "C", "C", "C", "Si", "Si", "Si", "C", "C", "C", "Si", "Si", "Si", "Ru", "Ru", "Ru", "Zr", "Ru", "Zr", "Ru", "Ru", "Ru", "Zr", "Ru", "Zr", "Ru", "Ru", "Ru", "Zr", "Ru", "Zr", "Ru", "Ru", "Ru", "Zr", "Ru", "Zr"], "cartesian_positions_angstrom": [[0.695, 2.209, -14.492], [0.813, 4.828, -14.487], [-1.511, 3.623, -14.482], [-1.542, 0.893, -12.896], [-3.076, 3.555, -12.378], [0.002, 3.556, -12.215], [-1.487, 2.629, -10.385], [1.546, 2.726, -10.384], [4.558, 2.641, -10.384], [-3.075, 3.553, -9.827], [0.001, 3.553, -9.742], [-1.537, 0.89, -9.736], [-3.076, 3.554, -7.895], [-1.537, 0.891, -7.845], [-0.0, 3.554, -7.846], [0.006, 1.776, -7.261], [-1.543, 4.438, -7.261], [-3.077, 1.785, -7.261], [0.004, 1.776, -5.35], [1.538, 4.446, -5.35], [-1.541, 4.439, -5.35], [1.538, 0.889, -4.724], [-1.537, 0.889, -4.731], [0.0, 3.553, -4.73], [1.538, 0.888, -2.832], [-1.538, 0.888, -2.832], [0.0, 3.552, -2.832], [-1.538, 2.664, -2.209], [0.0, 0.0, -2.209], [1.538, 2.664, -2.209], [-1.538, 2.664, -0.315], [0.0, 0.0, -0.315], [1.538, 2.664, -0.315], [1.538, 0.888, 0.315], [-1.538, 0.888, 0.315], [0.0, 3.552, 0.315], [1.538, 0.888, 2.203], [-1.538, 0.888, 2.203], [0.0, 3.552, 2.203], [0.0, 1.776, 2.826], [1.538, 4.44, 2.826], [-1.538, 4.44, 2.826], [-0.0, 1.775, 4.718], [1.537, 4.439, 4.725], [-1.538, 4.439, 4.719], [1.538, 0.892, 5.356], [-1.535, 0.885, 5.356], [-0.004, 3.548, 5.356], [-0.007, 3.545, 7.246], [1.537, 0.893, 7.246], [-1.531, 0.882, 7.246], [-4.604, 2.653, 7.864], [-1.549, 2.657, 7.864], [1.54, 2.673, 7.864], [1.54, 3.02, 9.732], [-1.846, 2.486, 9.733], [-4.304, 2.484, 9.733], [-1.126, 0.652, 11.294], [1.532, 1.363, 11.294], [-0.41, 3.31, 11.294], [-3.08, 1.776, 12.76], [3.067, 1.776, 13.364], [-0.006, 1.774, 13.811], [2.279, 3.158, 15.404], [0.058, 4.433, 15.404], [-2.346, 3.052, 15.409], [-0.001, 1.776, 16.922], [3.075, 1.778, 17.473], [-3.078, 1.775, 17.991], [-0.744, 3.059, 19.536], [1.472, 1.778, 19.535], [-0.748, 0.496, 19.536], [-3.085, 1.78, 21.059], [3.068, 1.782, 21.601], [-0.008, 1.781, 22.134], [2.27, 3.167, 23.665], [0.054, 4.442, 23.67], [-2.349, 3.055, 23.67], [-0.006, 1.783, 25.23], [3.068, 1.785, 25.692], [-3.082, 1.783, 26.32]]}, "structure_relaxed_in_r2scan": {"lattice_angstrom": [[4.614, 2.664, 0.0], [-4.614, 2.664, 0.0], [-1.54, 0.894, 42.385]], "species": ["Ru", "Ru", "Ru", "Zr", "Zr", "Ru", "Si", "Si", "Si", "C", "C", "C", "Si", "Si", "Si", "C", "C", "C", "Si", "Si", "Si", "C", "C", "C", "Si", "Si", "Si", "C", "C", "C", "Si", "Si", "Si", "C", "C", "C", "Si", "Si", "Si", "C", "C", "C", "Si", "Si", "Si", "C", "C", "C", "Si", "Si", "Si", "C", "C", "C", "Si", "Si", "Si", "Ru", "Ru", "Ru", "Zr", "Ru", "Zr", "Ru", "Ru", "Ru", "Zr", "Ru", "Zr", "Ru", "Ru", "Ru", "Zr", "Ru", "Zr", "Ru", "Ru", "Ru", "Zr", "Ru", "Zr"], "cartesian_positions_angstrom": [[0.679, 2.187, -14.643], [0.834, 4.829, -14.642], [-1.525, 3.647, -14.644], [-1.534, 0.887, -13.07], [-3.074, 3.551, -12.426], [0.004, 3.551, -12.437], [-1.43, 2.646, -10.421], [1.499, 2.766, -10.423], [4.546, 2.581, -10.423], [-3.075, 3.552, -9.876], [0.0, 3.553, -9.629], [-1.538, 0.888, -9.753], [-3.076, 3.552, -7.931], [-1.538, 0.888, -7.87], [0.0, 3.552, -7.8], [0.008, 1.761, -7.245], [-1.555, 4.441, -7.245], [-3.066, 1.791, -7.245], [0.005, 1.767, -5.352], [1.544, 4.449, -5.352], [-1.548, 4.44, -5.352], [1.538, 0.888, -4.712], [-1.538, 0.888, -4.72], [0.0, 3.552, -4.729], [1.538, 0.888, -2.832], [-1.538, 0.888, -2.832], [0.0, 3.552, -2.832], [-1.538, 2.664, -2.209], [0.0, 0.0, -2.209], [1.538, 2.664, -2.209], [-1.538, 2.664, -0.315], [0.0, 0.0, -0.315], [1.538, 2.664, -0.315], [1.538, 0.888, 0.315], [-1.538, 0.888, 0.315], [0.0, 3.552, 0.315], [1.538, 0.888, 2.203], [-1.538, 0.888, 2.203], [0.0, 3.552, 2.203], [0.0, 1.776, 2.826], [1.538, 4.44, 2.826], [-1.538, 4.44, 2.826], [-0.0, 1.775, 4.722], [1.537, 4.439, 4.728], [-1.539, 4.439, 4.722], [1.537, 0.892, 5.353], [-1.534, 0.885, 5.353], [-0.005, 3.548, 5.353], [-0.007, 3.547, 7.247], [1.536, 0.894, 7.247], [-1.533, 0.884, 7.247], [-4.605, 2.656, 7.866], [-1.55, 2.658, 7.866], [1.538, 2.675, 7.865], [1.538, 3.027, 9.739], [-1.856, 2.482, 9.74], [-4.301, 2.478, 9.74], [-1.11, 0.628, 11.306], [1.543, 1.386, 11.301], [-0.437, 3.307, 11.3], [-3.075, 1.78, 12.726], [3.075, 1.771, 13.356], [-0.008, 1.781, 13.75], [2.292, 3.175, 15.37], [0.071, 4.417, 15.372], [-2.365, 3.059, 15.386], [0.01, 1.785, 16.846], [3.089, 1.793, 17.442], [-3.074, 1.788, 17.944], [-0.733, 3.049, 19.48], [1.454, 1.786, 19.48], [-0.734, 0.516, 19.482], [-3.067, 1.781, 21.023], [3.08, 1.78, 21.522], [0.006, 1.782, 22.096], [2.265, 3.17, 23.607], [0.064, 4.446, 23.6], [-2.344, 3.05, 23.607], [-0.012, 1.777, 25.168], [3.07, 1.782, 25.608], [-3.088, 1.78, 26.234]]}}], "notes_on_the_results": {"notes": ["the search could add or remove atoms at the chemical potentials given, as if from a reservoir, and the interface energy includes what that gained; had the two crystals been their only source, with pure elements left over, the same cells would give 1.22 J/m², or less if those elements reacted in turn"]}, "run_times": ["structure search with the learned potential PET-MAD (81 atoms): 426 s on 16 vCPUs (AMD EPYC).", "r²SCAN relaxation in our DFT code (81 atoms): 130 s on 16 vCPUs (AMD EPYC).", "r²SCAN single point in our DFT code (81 atoms): 262 s on 16 vCPUs (AMD EPYC)."]}